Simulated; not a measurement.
{"formula": "ZrCu2Zn", "space_group": "P6_3/mmc", "property": "plasma frequency and Fermi velocity", "method": {"name": "r²SCAN", "program": "The DFT code and BoltzTraP2 26.3.1", "known_error": "In our tests on 28 metals, its plasma frequencies missed the measured ones by 13% in the median and were mostly too high, most of all in the magnets Fe and FeSn, at 1.7 and 2.6 times the measured."}, "notes": ["BoltzTraP2 interpolated the bands from 2112 irreducible k-points. The sums over the Fermi surface are at 300 K, without spin–orbit coupling. The plasma frequency is Drude's, unscreened. All electrons are taken to have one mean free path λ, which isn't calculated. Correlations that make electrons heavier are left out."], "structure": {"cell": {"a": 4.194, "c": 7.903}, "sites": [["Zr", "2c", "1/3", "2/3", 0.25], ["Cu", "4f", "1/3", "2/3", 0.5868], ["Zn", "2a", 0, 0, 0]], "relaxed_in": "r²SCAN", "starting_structure": "a calculated one from the Open Quantum Materials Database"}, "values": {"plasma_frequency_eV": 4.1, "rms_fermi_velocity_1e5_m_per_s": 4.38, "resistivity_times_mean_free_path_1e-16_ohm_m2": 13.3, "lowest_plasma_frequency_eV": 3.38, "highest_plasma_frequency_eV": 4.41, "resistivity_times_mean_free_path_along_best_axis_1e-16_ohm_m2": 11.5, "resistivity_times_mean_free_path_along_worst_axis_1e-16_ohm_m2": 19.2}, "ground_state": {"method": "r²SCAN", "program": "dft", "energy_above_hull_meV_per_atom": 12, "magnetic_order": "none"}, "notes_on_the_results": {"notes": ["The plasma frequency is 4.41 eV in the ab plane and 3.38 along c, with a root mean square of 4.10. On their own k-mesh, these sums have 0.50 states per eV and atom at the Fermi level.", "The resistivity times λ is 11.5 × 10⁻¹⁶ Ω m² in the ab plane and 19.2 along c, with a harmonic mean of 13.3.", "The remaining notes are on the crystal's structure and ground state.", "The crystal lies 12 meV per atom above another structure of this formula, a measured one (COD 1524552) in space group Fm-3m."]}, "run_times": {"this_property": ["r²SCAN single point with band energies, 2 runs (8 atoms, 500 k-points): 21 s (bands at 64 k-points) and 32 s (bands at 150 k-points) on 4 vCPUs (Intel Xeon).", "r²SCAN single point with band energies, 8 runs (8 atoms, 500 k-points): from 7 s (bands at 364 k-points) to 18 s (bands at 320 k-points) on 16 vCPUs, summing to 95 s.", "BoltzTraP2, band interpolation and Boltzmann transport, 5 runs (8 atoms, 6 bands): from 5 s (150 irreducible k-points) to 52 s (2,112 irreducible k-points) on 4 vCPUs (AMD EPYC), summing to 82 s.", "Together these used 34 vCPU-minutes."]}}